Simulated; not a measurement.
{"formula": "La2Pd6AlB", "space_group": "R-3m", "property": "orbital make-up of the electronic states", "method": {"name": "r²SCAN, with Löwdin's projections of the states", "program": "our DFT code", "known_error": "In our tests on 61 crystals, our DFT code and VASP agreed within 0.05 eV on a centre and 1 point on a share nine times in ten, but another choice of orbitals often changes a share by 10 to 60% of itself, and typically moves a centre by 0.1 eV, or by 0.3 for an early metal's d and 0.7 for a metal's p."}, "notes": ["Our DFT code projects the states on free atoms' orbitals, made orthogonal by Löwdin's method, and our own script averages over energy, so counts and shares are approximate.", "A shell's centre is the mean energy of the middle 80% of its filled states, over all its element's atoms, and its marks are the means around their 10% and 90% points. Its count includes its share of the bonds, so a formally empty shell has one too.", "Energies are from the Fermi level, and states are counted down to −12 eV, or −17 for La 5d, Al 3p and B 2p. A shell may have gaps between its marks, so its centre is a mean and needn't be a level. Weight in a distant band can pull a mark far out, and the centre too.", "Densities of states are of both spins, and are converged to about 5%, except beside narrow peaks and in dips. Those at the Fermi level are averaged over about 0.1 eV, so beside a steep edge they take in its tail.", "The rest of the states lies in shells that aren't named, such as most elements' outer s, or in no orbital, as between the atoms. Most metals' empty p shells aren't projected on, so their neighbours' counts and shares take in part of that weight.", "The d shell of La is wide enough to take in part of the neighbours' states, so its weight in the filled states and at the Fermi level can be too high.", "The f shell of La is empty in the free atom, so its count is mixed in from other states, and its weight in the filled states and at the Fermi level depends much on the projection."], "values": {"filled_shells": {"La 5d": {"electrons_per_atom": 1.9, "centre_eV": -2.91, "lower_mark_eV": -5.3, "upper_mark_eV": -0.5}, "La 4f": {"electrons_per_atom": 0.2, "centre_eV": -2.65, "lower_mark_eV": -4.6, "upper_mark_eV": -0.5}, "Pd 4d": {"electrons_per_atom": 9.2, "centre_eV": -3.57, "lower_mark_eV": -5.3, "upper_mark_eV": -2.3}, "Al 3p": {"electrons_per_atom": 2.2, "centre_eV": -2.78, "lower_mark_eV": -5.2, "upper_mark_eV": -0.4}, "B 2p": {"electrons_per_atom": 2.5, "centre_eV": -4.46, "lower_mark_eV": -6.5, "upper_mark_eV": -0.6}}, "states_at_the_fermi_level_per_eV_per_atom": 0.35, "mean_states_per_eV_per_atom_in_ranges_from_the_fermi_level": {"−1.5 to 0 eV": 0.3, "−0.3 to 0 eV": 0.3, "0 to 0.3 eV": 0.58, "0 to 1.5 eV": 0.51}, "shares_at_the_fermi_level_percent": {"La 5d": 31, "Pd 4d": 24, "Al 3p": 16, "B 2p": 9, "La 4f": 3, "the rest": 17}, "states_at_the_fermi_level_per_eV_per_atom_of_its_element": {"La 5d": 0.53, "La 4f": 0.05, "Pd 4d": 0.14, "Al 3p": 0.56, "B 2p": 0.33}}, "structure": {"cell": {"a": 5.787, "c": 19.126}, "sites": [["La", "6c", 0, 0, 0.2722], ["Pd", "18h", 0.1612, 0.8388, 0.1041], ["Al", "3a", 0, 0, 0], ["B", "3b", 0, 0, 0.5]], "relaxed_in": "r²SCAN", "starting_structure": "a calculated one from the Alexandria database"}, "ground_state": {"method": "r²SCAN", "program": "our DFT code", "energy_above_hull_meV_per_atom": 86, "magnetic_order": "none"}, "notes_on_the_results": {"notes": ["Within 1.5 eV of the Fermi level the density of states, per eV and atom and averaged over about 0.1 eV, is highest (0.77) at +0.30 eV. It stays above half of that from +0.03 to +0.62 eV. Within 1.5 eV of the Fermi level it is lowest (0.19) at −1.10 eV."]}, "run_times": {"this_property": ["Our DFT code, r²SCAN single point with density of states (10 atoms, 8×8×8 k-mesh, 14×14×14 k-mesh for the density of states): 29 s on 16 vCPUs (AMD EPYC)."]}}